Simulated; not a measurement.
{"formula": "WFeP", "space_group": "P2_1/m", "property": "magnetic ground state among collinear orders", "method": {"name": "r²SCAN", "program": "dft", "known_error": "On metals with no moment on V to Ni or in an f shell in our tests, it told rightly whether a magnet has a net moment or is an antiferromagnet in 4 of 7, gave moments to 7 of 18 that have no magnetic order, and made weak magnets' moments several times too large. Its competing phases and elements may have used any of our builds. Put on one zero, their energies agreed within 0.13 meV per atom in nine of ten, but about one magnetic run in fifty ended in another state."}, "notes": ["The moments are spins alone, and a site's is that within a sphere whose radius is about 0.4 of its atom's shortest bond.", "A label such as W1 counts that element's sites, in the structure's order.", "The values with spin–orbit coupling rest on a further run, with no atom moved and the spins started along c. All the others leave it out.", "The polarisation is averaged over about 0.1 eV.", "Moments that are too large can reverse the polarisation's sign, as they do in iron.", "r²SCAN puts the magnetic metals Cr, Fe and Co too low in energy beside many of their compounds, so one that has been made can seem unstable, most of all where that element is among its competing phases.", "In our tests r²SCAN made most magnetic metals' net moments too large, a few by over half. A weak moment can be several times too large, and even a large one may not be real."], "caution": "Some of these results are doubtful; see the notes after them.", "structure": {"cell": {"a": 5.801, "b": 3.701, "c": 10.021, "beta": 90.36}, "sites": [["W", "2e", 0.0267, 0.25, 0.2123], ["W", "2e", 0.5306, 0.25, 0.118], ["W", "2e", 0.6513, 0.25, 0.42], ["Fe", "2e", 0.0171, 0.25, 0.5884], ["Fe", "2e", 0.1391, 0.25, 0.9571], ["Fe", "2e", 0.6351, 0.25, 0.7097], ["P", "2e", 0.2328, 0.25, 0.4137], ["P", "2e", 0.2682, 0.25, 0.7503], ["P", "2e", 0.7664, 0.25, 0.9181]], "relaxed_in": "r²SCAN", "starting_structure": "a calculated one from the Alexandria database"}, "values": {"magnetic_order": "ferrimagnetic", "kind_of_order_is_decided_in_this_method": false, "net_moment_μB_per_formula_unit": 0.07, "magnetisation_T": 0.023, "site_moments_μB": {"W1": 0.05, "W2": -0.12, "W3": 0.14, "Fe1": 0.04, "Fe3": 0.1}, "spin_polarisation_at_fermi_level_percent": 12, "with_spin_orbit": {"net_spin_moment_μB_per_formula_unit": 0.06}, "without_it_on_the_same_k_points": {"net_spin_moment_μB_per_formula_unit": 0.07}, "list_of_orders": [{"order": "weak moments", "energy_meV_per_magnetic_atom": 0}, {"order": "no moments", "energy_meV_per_magnetic_atom": 0.6}]}, "ground_state": {"method": "r²SCAN", "program": "dft", "energy_above_hull_meV_per_atom": 46}, "notes_on_the_results": {"notes": ["By their coarse meshes of k-points, the list's energies can be several meV off.", "Another structure of this formula, one built by analogy with a form of MoFeP, in space group Pnma, lies 21 meV per atom below the crystal.", "The magnetic order is undecided, since the lowest states are too close to rank with confidence. The values are for one of them. Spins are opposed in all of the Fe3–W2 pairs at 2.71 Å and in none of the Fe3–W3 pairs at 2.80 Å. DFT often gives a metal weak moments that the real one lacks, so this one's may not be real.", "This is the lowest state found from 16 collinear starts. The list's distances and energies, per magnetic atom, are from rougher runs with fewer k-points, on the structure relaxed from parallel spins. With the two compared states relaxed and with the full k-points, the best other state whose large spins aren't parallel, which has no moments, lies 0.4 meV per magnetic atom higher. The atoms that count as magnetic here are 2/3 of the W and 1/3 of the Fe."]}}